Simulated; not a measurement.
{"formula": "NaClO2·3H2O", "space_group": "P-1", "property": "band gap under pressure", "method": {"name": "r²SCAN+rVV10, from cells of slightly less and more volume with the shape and atoms relaxed, at 0 K", "program": "dft", "known_error": "In our tests of r²SCAN on nine mostly stiff crystals without moments, the gap's dE/d ln V was on average 1.0 eV from the measured one and its dE/dP 7 meV per GPa, though a soft crystal's error per GPa can be many times that."}, "notes": ["Its molecules, chains or layers are only weakly bound to one another, so the modulus, and any slope per GPa, is rough.", "The remaining notes are on the crystal's structure and ground state.", "The gap in r²SCAN+rVV10 is typically 20 to 30% too narrow, by our tests."], "caution": "Some of these results are doubtful; see the notes after them.", "structure": {"cell": {"a": 5.301, "b": 6.348, "c": 8.625, "alpha": 72.03, "beta": 86.16, "gamma": 69.78}, "sites": [["Na", "2i", 0.2326, 0.0459, 0.1014], ["H", "2i", 0.0968, 0.9391, 0.6461], ["H", "2i", 0.124, 0.8143, 0.4342], ["H", "2i", 0.2005, 0.1832, 0.7591], ["H", "2i", 0.2392, 0.5952, 0.0684], ["H", "2i", 0.3125, 0.3778, 0.7615], ["H", "2i", 0.3601, 0.7253, 0.9153], ["Cl", "2i", 0.3904, 0.3264, 0.3766], ["O", "2i", 0.0114, 0.9111, 0.3352], ["O", "2i", 0.2153, 0.7517, 0.99], ["O", "2i", 0.3153, 0.663, 0.6243], ["O", "2i", 0.3211, 0.2172, 0.8217], ["O", "2i", 0.3219, 0.3168, 0.2053]], "relaxed_in": "r²SCAN+rVV10", "starting_structure": "a measured one from the Crystallography Open Database"}, "values": {"gap_slope_with_pressure_meV_per_GPa": 58.6, "gap_slope_with_log_volume_eV": -0.95, "least_direct_gap_slope_with_log_volume_eV": -1.26, "hydrostatic_bulk_modulus_GPa": 16.2}, "ground_state": {"method": "r²SCAN+rVV10", "program": "dft", "energy_above_hull_meV_per_atom": 96, "band_gap_eV": 3.49, "magnetic_order": "none"}, "notes_on_the_results": {"notes": ["With 2% less and more volume (steps of 0.02 in ln V), and the shape and atoms relaxed, the pressure changes by +0.35 and −0.30 GPa, which is a bulk modulus of 16.2 GPa. Each 1% of volume changes a by 0.27%, b by 0.24% and c by 0.41%, and the angles too.", "The r²SCAN+rVV10 gap changes by +21 meV when squeezed and by −17 meV when stretched, so dE/d ln V is −0.95 eV and dE/dP is 58.6 meV per GPa.", "The least direct gap changes by +27 meV when squeezed and by −24 meV when stretched, so its dE/d ln V is −1.26 eV and its dE/dP is 77.7 meV per GPa.", "A slope of under 1 eV in the volume is within the method's error, so even its sign is unsure.", "The remaining notes are on the crystal's structure and ground state.", "Its volume ends 8% smaller than in the measured structure from which it began. The calculation leaves out thermal and zero-point expansion."]}, "run_times": {"this_property": ["r²SCAN+rVV10 relaxation in a fixed cell, 11 runs (26 atoms, 168 k-points): from 15 s (1 step) to 39 s (6 steps) on 16 vCPUs (AMD EPYC), summing to 4.6 min.", "r²SCAN+rVV10 single point with band energies, 3 runs (26 atoms, 48 k-points, bands at 96 k-points): 10 to 13 s each on 16 vCPUs, summing to 33 s.", "Together these used 82 vCPU-minutes."]}}